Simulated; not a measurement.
{"formula": "PtCrSe4", "space_group": "C2/m", "property": "band gap", "method": {"name": "HSE06, without phonons or spin–orbit coupling", "program": "dft", "known_error": "In our tests HSE06 left no gap in two magnets that are measured to have one of about 1 eV or more."}, "notes": ["The calculation keeps the crystal's symmetry, so it could miss a gap that needs orbitals or charges to order, or atoms to pair.", "The remaining notes are on the crystal's structure and ground state.", "Without a U, r²SCAN+rVV10 can turn an insulating sulfide or selenide with moments into a metal, as r²SCAN did GaV₄S₈ in our tests, though most such metals had no gap in HSE06 either.", "r²SCAN+rVV10 can give a metal moments that are too large, or that the real one lacks, and can choose the wrong order."], "structure": {"cell": {"a": 12.331, "b": 3.689, "c": 6.313, "beta": 120.63}, "sites": [["Pt", "2a", 0, 0, 0], ["Cr", "2d", 0, 0.5, 0.5], ["Se", "4i", 0.1271, 0, 0.4636], ["Se", "4i", 0.3733, 0, 0.0377]], "relaxed_in": "r²SCAN+rVV10", "starting_structure": "a calculated one from the Alexandria database"}, "values": {"band_gap_eV": 0.0}, "ground_state": {"method": "r²SCAN+rVV10", "program": "dft", "energy_above_hull_meV_per_atom": 37, "band_gap_eV": 0.0, "band_gap_with_spin_orbit_eV": 0.0, "magnetic_order": "antiferromagnetic"}, "run_times": {"this_property": ["HSE06 single point with band energies (12 atoms, 100 k-points, bands at 5 k-points, spin-polarised): 3.5 min on 16 vCPUs (Intel Xeon).", "HSE06 single point with band energies (12 atoms, 100 k-points, bands at 5 k-points, spin-polarised): 1.8 min on 32 vCPUs (AMD EPYC).", "PBEsol+U single point, 6 runs (12 atoms, 15 k-points, spin-polarised): 8 to 13 s each on 4 vCPUs (AMD EPYC), summing to 63 s.", "PBEsol+U search for the lowest filling of the orbitals (12 atoms, 15 k-points, spin-polarised, light settings): 19 s on 4 vCPUs (AMD EPYC).", "Together these used 2.0 vCPU-hours."]}}